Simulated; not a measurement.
{"formula": "K3InPa2Te6", "space_group": "C2/m", "property": "altermagnetism and spin splitting", "method": {"name": "r²SCAN+rVV10", "program": "dft", "known_error": "Its classing of a given order agreed with a second analysis for all 137 antiferromagnets in our tests, so it is as sure as the calculated order and structure."}, "notes": ["The values leave out spin–orbit coupling.", "The remaining notes are on the crystal's structure and ground state.", "Few compounds of Pa have been made, so a missing competing phase is likelier than usual.", "A partly filled 5f shell has several states in r²SCAN, and a calculation can end in one that is up to 0.1 eV per atom above the lowest, with another gap and another ranking of the magnetic orders.", "The moments on protactinium are the spins alone, without the orbital moment, which opposes the spin and is usually as large or larger. The real moments on protactinium, and their order, may be quite different, or they may vanish.", "With moments on an open 5f shell, the gap in r²SCAN+rVV10 was typically one to two thirds of HSE06's in our tests, both without spin–orbit coupling, which may narrow them.", "r²SCAN+rVV10 can choose the wrong magnetic order, or give one to a crystal that really has none."], "caution": "The crystal's structure or ground state is in some doubt; see the notes after the results.", "structure": {"cell": {"a": 20.594, "b": 4.578, "c": 9.75, "beta": 103.64}, "sites": [["K", "2a", 0, 0, 0], ["K", "4i", 0.3454, 0, 0.6602], ["In", "2c", 0, 0, 0.5], ["Pa", "4i", 0.3343, 0, 0.1658], ["Te", "4i", 0.1704, 0, 0.623], ["Te", "4i", 0.1751, 0, 0.0643], ["Te", "4i", 0.481, 0, 0.2478]], "relaxed_in": "r²SCAN+rVV10", "starting_structure": "a calculated one from the Alexandria database"}, "values": {"is_altermagnet": false, "largest_spin_moment_within_a_sphere_μB": 1.04}, "ground_state": {"method": "r²SCAN+rVV10", "program": "dft", "energy_above_hull_meV_per_atom": 42, "magnetic_order": "antiferromagnetic"}, "notes_on_the_results": {"notes": ["In the calculated order, spins are opposed in all of the Pa–Pa pairs at 4.58 Å and in half at 4.74 Å. The real crystal's pattern can be another.", "It isn't an altermagnet, since a translation takes one spin's atoms to the other's, which makes the two spins' bands the same at every k-point. None of the orders that were searched is one.", "The remaining notes are on the crystal's structure and ground state.", "The ground state's band edges weren't searched for again with spin–orbit coupling, so its gap with that may be too wide."]}}